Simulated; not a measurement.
{"formula": "Na3NpO4(OH)2", "space_group": "Fdd2", "property": "refractive index and optical absorption", "method": {"name": "r²SCAN by independent particles, moved to HSE06's gap, without excitons, local fields, phonons or spin–orbit coupling", "program": "dft", "known_error": "In our tests on 54 crystals with direct gaps over 1.2 eV, it missed the refractive index measured below the gap by 3% on average, while Abbe numbers were about a quarter too high, and absorption near the edge was often only half the measured."}, "notes": ["The onsets share the error of HSE06's gap. In our three tests on gaps that end in an empty f level, HSE06 without spin–orbit coupling lay 0 to 1.1 eV above the measured optical gap.", "Coordinates of k are in the reciprocal axes of the conventional cell.", "The remaining notes are on the crystal's structure and ground state.", "Where empty 5f levels set the gap, that in r²SCAN can be far narrower than a hybrid functional's, and we haven't tested it against measurement.", "With spin–orbit coupling a gap in r²SCAN is usually too narrow, so it needn't be nearer the real one than the gap without."], "caution": "Some of these results are doubtful; see the notes after them.", "values": {"refractive_index_at_long_wavelengths": 1.76, "electronic_permittivity": 3.1, "refractive_index_at_589_nm": 1.8, "refractive_index_at_589_nm_by_polarisation": {"along a": 1.74, "along b": 1.8, "along c": 1.86}, "birefringence_at_long_wavelengths": 0.118, "birefringence_at_589_nm": 0.125, "abbe_number": 26, "onset_of_direct_absorption_at_1_per_μm_eV": 4.4, "onset_above_band_gap_eV": 0.82, "onset_of_direct_absorption_at_10_per_μm_eV": 4.72, "direct_absorption_at_589_nm_per_μm": 0, "efficiency_of_an_ideal_solar_cell_0.5_μm_thick_by_direct_absorption_percent": 0.4}, "structure": {"cell": {"a": 5.927, "b": 20.072, "c": 10.211}, "sites": [["Na", "8a", 0, 0, 0], ["Na", "16b", 0.0042, 0.0911, 0.3422], ["Np", "8a", 0, 0, 0.6656], ["O", "16b", 0.0579, 0.3205, 0.402], ["O", "16b", 0.1054, 0.3027, 0.7851], ["O", "16b", 0.1094, 0.3022, 0.0482], ["H", "16b", 0.0065, 0.3624, 0.3651]], "relaxed_in": "r²SCAN", "starting_structure": "a measured one from the Crystallography Open Database"}, "ground_state": {"method": "r²SCAN", "program": "dft", "energy_above_hull_meV_per_atom": 5, "magnetic_order": "none"}, "notes_on_the_results": {"notes": ["Every transition is moved up by 1.86 eV, which makes the least direct gap 3.59 eV, as in HSE06. That is also its band gap, to within 0.02 eV.", "The transition across r²SCAN's least direct gap, at a point near k = (0, 0.89, 0), is forbidden or nearly so: its Kane energy 2|p|²/m is under 0.01 eV. No transition at that point up to 3.0 eV higher has a mean Kane energy of 1 eV.", "Direct absorption that is under 1 per μm, but can still matter in a thick piece, begins at the least direct gap of 3.59 eV.", "Some polarisation reaches 1 per μm at 3.63 eV, but from 3.66 to 4.38 eV none does, and only at 4.43 eV do they all. By axis, it is first reached at 3.63 eV along a, 4.43 eV along b and 4.41 eV along c. In between, the strongest absorption falls back to 0.25 per μm, at 4.22 eV.", "Up to 11 eV, the mean ε₂, smoothed, has 6 peaks, of which the lowest in energy and the most prominent are 4.3 at 4.9 eV, 3.5 at 8.0 eV, 4.1 at 9.1 eV and 6.4 at 10.3 eV.", "The shift exceeds the gap that it corrects, so the strength of the absorption near the edge is uncertain. With an empty 5f shell, the real absorption can begin far under HSE06's gap. UO₃'s begins about 1 eV under it (Wei et al., Chem. Sci. 16, 6744, 2025), and uranyl salts absorb from 2.5 eV (Skrodzki et al., Sci. Rep. 8, 11629, 2018), though our HSE06 gives UO₂F₂ a gap of 5.0 eV. If p, d or f levels of Np form a band edge, spin–orbit coupling mixes them, which can brighten a weak or forbidden transition, though not one that parity forbids, and can shrink the spread between polarisations. r²SCAN misplaces the f levels of Np, so the transitions from or to them are unreliable.", "Spin–orbit coupling, which is left out, narrows the least direct gap by 0.44 eV, and may move the onsets by as much. A solar cell's efficiency could be far from this one.", "A weaker band lies below the main absorption, and the onset at 1 per μm may be either's."]}, "run_times": {"this_property": ["HSE06 single point with band energies (24 atoms, 32 k-points, bands at 4 k-points): 2.3 min on 16 vCPUs (AMD EPYC).", "r²SCAN single point with independent-particle optics, 2 runs (24 atoms, 75 k-points): 67 s (1 k-point for the optics, 58 empty bands) and 17 min (92 empty bands) on 4 vCPUs (AMD EPYC).", "Together these used 1.8 vCPU-hours."]}}